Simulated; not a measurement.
{"formula": "HfFe2", "space_group": "Fd-3m", "property": "surface energy and work function", "of": {"face": "(1 1 0)", "termination": "half a plane of Fe, with HfFe at 1.24 Å beneath it as cut"}, "method": {"name": "r²SCAN on a slab", "program": "dft", "known_error": "In our r²SCAN tests on four faces of Fe and Ni, work functions were 0.25 to 1.0 eV too low, and Fe's mean surface energy matched measurement; other magnets' are untested."}, "notes": ["Those differ slightly, which adds to the error of any difference between the runs, and can by itself fail a check.", "The slab was started in the crystal's magnetic order, and no other was tried at the face.", "The surface stress is rough: in our test on one face of a metal, it went from 0.8 to 1.9 N/m with the mesh and the thickness.", "The moments are sizes, for each element's outermost atoms, however deep those lie. Each is within a sphere whose radius is about 0.4 of its atom's shortest bond, so a change in that bond at the face changes the value by that alone.", "The cut leaves half of one plane on each side, and a face that ends in a whole plane can have very different values.", "The cut breaks 40.1 Hf–Fe (2.91 Å), 17.2 Fe–Fe (2.49 Å) and 5.7 Hf–Hf (3.04 Å) bonds per nm², for the two new faces together.", "The slab is bare and stoichiometric. A learned potential (PET-OMat) chose its cut and starting positions, from which r²SCAN relaxed it. A reconstruction may have been missed, and no other thickness was tried.", "The values leave out spin–orbit coupling.", "The remaining notes are on the crystal's structure and ground state.", "r²SCAN can give a metal moments that are too large, or that the real one lacks, and can choose the wrong order."], "structure": {"origin_choice": 2, "cell": {"a": 7.031}, "sites": [["Hf", "8a", 0.125, 0.125, 0.125], ["Fe", "16d", 0.5, 0.5, 0.5]], "relaxed_in": "r²SCAN", "starting_structure": "a calculated one from the Materials Project", "slab": {"atoms": 30, "thickness_A": 12.4, "surface_cell": {"a": 4.97, "b": 7.03, "gamma": 90.0}}}, "values": {"surface_energy_J_per_m2": 2.72, "work_function_eV": 4.02, "tensile_surface_stress_averaged_over_directions_N_per_m": 1.5, "outer_atoms_move_out_from_slab_middle_A": {"Fe": -0.14}, "moment_within_spheres_of_topmost_atoms_μB": {"Fe": 2.9, "Hf": 0.56}, "their_moment_within_spheres_in_the_crystal_μB": {"Fe": 2.46, "Hf": 0.57}}, "ground_state": {"method": "r²SCAN", "program": "dft", "energy_above_hull_meV_per_atom": 0, "magnetic_order": "ferrimagnetic"}, "notes_on_the_results": {"notes": ["Another cut of this face gives 2.71 J/m², as the mean of its two sides.", "Another cut of this face gives 2.7 J/m², as the mean of its two sides."]}, "run_times": {"this_property": ["The learned potential PET-OMat, first guess at the structure, which DFT may not use (6 atoms): 7 s on 4 vCPUs (Intel Xeon).", "The learned potential PET-OMat, screening and relaxations of candidate slabs, 4 runs (at most 96 atoms): from 31 s (1 face) to 1.9 min (7 faces) on 16 vCPUs, summing to 4.5 min.", "r²SCAN relaxation in a fixed cell, 6 runs (spin-polarised, cell with vacuum): from 45 s (18 atoms, 64 k-points, 4 steps) to 4.6 min (36 atoms, 40 k-points, 5 steps) on 16 vCPUs (AMD EPYC), summing to 16 min.", "r²SCAN single point, 10 runs (spin-polarised): from 59 s (18 atoms, 121 k-points, cell with vacuum) to 12 min (60 atoms, 44 k-points, cell with vacuum) on 16 vCPUs, summing to 37 min.", "r²SCAN single point, 3 runs (6 atoms, spin-polarised): from 2.1 min (2,299 k-points) to 3.7 min (2,376 k-points) on 4 vCPUs (AMD EPYC), summing to 8.0 min.", "r²SCAN relaxation in a fixed cell (60 atoms, 24 k-points, spin-polarised, cell with vacuum, 7 steps): 1.9 h on 16 vCPUs (AMD EPYC).", "Together these used 47 vCPU-hours.", "These runs were for 7 cuts of its faces together."]}}